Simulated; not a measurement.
{"formula": "SrAgAsO4", "space_group": "Cmcm", "property": "point defect", "of": {"defect": "Ag vacancy"}, "method": {"name": "r²SCAN supercell at one k-point, searched from several starting structures in PBEsol, corrected for its size, and set against HSE06's band edges", "program": "VASP 6.6.1, with our DFT code for the band edges and the permittivity, and pydefect 0.10.1 for the correction", "known_error": "This sort of defect wasn't checked systematically, but donors' levels deeper than 0.1 eV were 0.4 eV from measured ones on average, and anion vacancies' 0.6 eV, and localised holes were up to 0.8 eV too deep; formation energies were 0.5 eV off for Schottky and Frenkel pairs, nearly all in halides, and a like calculation of neutral oxygen vacancies was 0.8 eV off."}, "notes": ["Charges from +1 to −1 were calculated, in a supercell of 84 atoms whose images lie 9.7 Å apart. There, at one mean-value k-point, away from Γ, VASP relaxed seven defect structures with PBEsol, and then, with r²SCAN, the best at each charge that the defect held. A relaxation stops, often at its first step in the second functional, once it is predicted to gain under 4 meV more in the first or 8 meV in the second, and that gain is counted. One that runs out of steps may have up to 50 meV left. The size correction (after Kumagai and Oba) uses a static permittivity of 7.4 to 13.7 by axis.", "The remaining notes are on the crystal's structure and ground state.", "r²SCAN puts Cu's and Ag's filled d levels too high, so such a compound's gap is typically 0.8 to 1.5 eV too narrow, and can close."], "caution": "Some of these results are doubtful; see the notes after them.", "structure": {"cell": {"a": 6.1, "b": 9.677, "c": 7.206}, "sites": [["Ag", "4c", 0, 0.3146, 0.25], ["Sr", "4a", 0, 0, 0], ["As", "4c", 0, 0.647, 0.25], ["O", "8f", 0, 0.2521, 0.5593], ["O", "8g", 0.2231, 0.541, 0.25]], "relaxed_in": "r²SCAN", "starting_structure": "a calculated one, made by putting other elements into a structure from the Materials Project or the Crystallography Open Database and relaxing it with the learned potential PET-OMat"}, "values": {"host_band_gap_eV": 3.12, "stable_charges": [0, -1], "further_charges_may_be_stable": true, "transition_levels": [{"charges": "0/-1", "above_valence_band_eV": 1.17, "below_conduction_band_eV": 1.96, "kind": "hole localised at the defect"}], "formation_energy_with_fermi_level_at_valence_band_top_eV": {"0": 0.7, "-1": 1.86}, "formation_energy_with_fermi_level_in_mid_gap_eV": 0.3, "growth_for_these_energies": {"chemical_potentials_from_elements_at_0_K_eV": {"Ag": 0.0}, "in_equilibrium_with": ["the phases into which the crystal would decompose, in its place", "elemental Ag", "solid Sr₃(AsO₄)₂ from the Materials Project", "solid Ag₃AsO₄ (structure by analogy)", "solid SrAs₂O₆ from the Materials Project"]}, "unpaired_electrons": {"0": 1, "-1": 0}, "capture_of_a_carrier": {"charge_before": 0, "captures": "electron", "zero_phonon_line_eV": 1.96, "relaxation_energy_eV": 1.21, "mean_phonon_energy_meV": 50, "huang_rhys_factor": 24.3, "classical_barrier_to_nonradiative_capture_eV": 0.11, "emission_peak_if_radiative_eV": 0.75, "emission_width_at_300_K_eV": 0.67}}, "ground_state": {"method": "r²SCAN", "program": "our DFT code", "energy_above_hull_meV_per_atom": 37, "magnetic_order": "none"}, "notes_on_the_results": {"notes": ["Aligned by the mean electrostatic potential, HSE06's valence-band top lies 0.83 eV below r²SCAN's, and its conduction-band bottom 0.41 eV above r²SCAN's, whose gap is 1.88 eV with the supercell's settings. Unless it is said below, a deep level stays put while those edges move, so its depth changes by that edge's shift.", "At the level (0/−1) the hole is localised on a single Ag (one with 4 O neighbours). Its energy is taken from the orbital that it empties, in the distorted cell with that orbital filled, since r²SCAN would spread it out, and moves with the valence-band top from r²SCAN to HSE06. It isn't known whether the defect can turn positive, since no starting structure put a second hole into the first one's distortion.", "At a charge of −1, its 4 nearest O (at first 2.31 to 2.58 Å away) move about 0.15 Å outwards. At a charge of 0 the defect has the localised hole. 70% of its orbital is on one Ag, with 13% in all on two O nearby. The Ag's 4 bonds to O, of 2.33 to 2.62 Å, change by between −0.22 and +0.05 Å.", "By these energies the crystal can't form from O₂ at 1000 K and 1 bar (−1.10 eV for O), so, of the growths that its competing phases allow, the one that needs the least of that gas is taken, whether or not it is the best. These energies put the crystal 37 meV per atom above its competing phases of other formulas, so it is taken as level with them, which narrows the chemical potentials' range or fixes them.", "At a charge of 0 the defect can capture an electron from the conduction-band bottom, which frees 1.96 eV. The atoms then move, by 5.2 amu^½ Å in mass-weighted distance, and give 1.21 eV to phonons, so the emission peaks at 0.75 eV. Of that relaxation, 0.32 eV is the correction for the cell's size, mostly for the ions' polarisation beyond it. The motion and its forces are only those within the cell. By the forces that set off that motion, the phonons' mean energy is 50 meV, and so the Huang–Rhys factor is 24. That makes the band 0.58 eV wide at half its height in the cold, and 0.67 eV at 300 K. The two states' parabolas cross 0.11 eV up, which is the classical barrier to capture without light. Any error in HSE06's gap passes into these energies. Stiff modes rule the phonons' mean energy, so the Huang–Rhys factor is a lower bound. In our tests in GaN, this method's emission peaks were 0.15 to 0.9 eV too low.", "By this method a hole also traps itself in the perfect crystal, by 0.76 eV, so no more than the rest of its depth binds it to the defect.", "With the Fermi level at the valence-band top, the formation energy is 3.97 eV at a charge of +1. By these runs that charge is never stable, and in a larger cell the defect may not keep it.", "With the Fermi level less than 1.26 eV below the conduction-band bottom its energy is below zero, so it would form until it had pushed the Fermi level back.", "HSE06 often makes so wide a gap too narrow, by a few tenths of an eV or, in the widest, by over 2 eV, so levels may lie further from one edge or both than is given, and one just inside the true gap may be missed. The edges' error also passes into the formation energies of charged states, and of those with a shallow or localised carrier."]}, "run_times": {"this_property": ["Our DFT code, r²SCAN single point (14 atoms, 48 k-points): 7 s on 4 vCPUs (Intel Xeon).", "Our DFT code, HSE06 single point with band energies (14 atoms, 48 k-points, bands at 3 k-points): 52 s on 16 vCPUs (AMD EPYC).", "Our DFT code, r²SCAN single point with band energies (14 atoms, 90 k-points, bands at 4 k-points): 12 s on 4 vCPUs (Intel Xeon).", "Our DFT code, r²SCAN DFPT Γ-point phonons, permittivity and Born charges with their ground state (14 atoms, 72 k-points, further k-points of its own for the field's response): 6.0 min on 4 vCPUs (AMD EPYC 7R43).", "pydefect, finite-size charge corrections, 13 runs: 2 to 4 s each on 4 vCPUs, summing to 36 s.", "Its runs, timed or not, include those on the perfect crystal, and any on an element, but not those behind its hull of competing phases."]}}